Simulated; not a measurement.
{"formula": "MgCrF4", "space_group": "C2/c", "property": "magnetic ordering temperature, exchange couplings and magnons", "method": {"name": "r²SCAN+U (U = 1 eV on Cr) fit to collinear orders' energies, with a classical Monte Carlo", "program": "The DFT code and UppASD 6.0.2", "known_error": "On oxides and fluorides with a U it was mostly too low, and came within a quarter of the measured ordering temperature for 7 of 9 in our first test but only 1 of 11 in a second, where it gave 0.1 to 2 times the measured one, and it was far too high for a ferromagnetic iodide."}, "notes": ["These values belong to the calculated collinear order, which may well not be the real one, and another order would have others.", "The couplings are from the energies of collinear orders, with the relaxed crystal held. 16 runs were made, in cells of up to 24 atoms. The k-meshes have 30 to 60 points.", "The Curie–Weiss temperature is much rougher than an ordering temperature, and can have the wrong sign where couplings compete.", "A coupling's neighbours are the number of such pairs that an atom of its first site has, on average.", "With the same couplings, quantum spins S would have mean-field and Curie–Weiss temperatures (S + 1)/S times as large as these classical ones.", "With a U the couplings and magnons may still be too strong. Classical spins order too low, which can hide that in the temperature.", "The remaining notes are on the crystal's structure and ground state.", "In our tests on five chlorides and bromides, the gap in r²SCAN with a U was up to 1.5 eV too narrow. We have tested no fluoride, whose gap may be several eV too narrow.", "r²SCAN+U can choose the wrong magnetic order, or give one to a crystal that really has none."], "caution": "Some of these results are doubtful; see the notes after them.", "structure": {"cell": {"a": 11.004, "b": 5.626, "c": 4.952, "beta": 112.22}, "sites": [["Mg", "4e", 0, 0.1778, 0.25], ["Cr", "4c", 0.25, 0.25, 0], ["F", "8f", 0.1031, 0.1044, 0.6683], ["F", "8f", 0.1324, 0.3711, 0.1885]], "relaxed_in": "r²SCAN+U (U = 1 eV on Cr)", "starting_structure": "a calculated one from the Alexandria database"}, "values": {"curie_temperature_K": 4.0, "mean_field_temperature_K": 6.7, "curie_weiss_temperature_K": 6.7, "model_keeps_the_order": true, "magnon_bandwidth_meV": 1.7, "spin_wave_stiffness_meV_Å2": 1.6, "exchange_stiffness_pJ_per_m": 0.04, "mean_spins_with_what_they_induce_μB": {"Cr": 4.0}, "chief_couplings": [{"pair": "Cr–Cr", "distance_Å": 3.75, "neighbours": 4, "J_meV": 0.4}, {"pair": "Cr–Cr", "distance_Å": 4.95, "neighbours": 2, "J_meV": -0.01}, {"pair": "Cr–Cr", "distance_Å": 5.11, "neighbours": 2, "J_meV": 0.02}, {"pair": "Cr–Cr", "distance_Å": 5.63, "neighbours": 2, "J_meV": 0.03}, {"pair": "Cr–Cr", "distance_Å": 6.18, "neighbours": 2, "J_meV": 0.01}]}, "ground_state": {"method": "r²SCAN+U", "program": "dft", "energy_above_hull_meV_per_atom": 40, "magnetic_order": "ferromagnetic", "kind_of_order_is_decided_in_this_method": false}, "notes_on_the_results": {"notes": ["They are fitted to E = −Σ J e·e over pairs of unit vectors, so a positive J favours parallel spins. There are 7 couplings, out to 6.5 Å, which take in those of longer bonds. Of the couplings, 2 are too small to tell from none, and taken as none. The fit has no separate term for one bond within that reach, at 6.49 Å, so its coupling is either missing or taken in by others. The fit misses the energies by 0.01 meV per spin, where those energies span 1.7 meV per spin.", "All of one atom's couplings add up to: Cr +1.72 meV.", "In the model this order is stable against every small turn, so no spiral, canting or other order lies lower.", "The magnons are from linear spin-wave theory without anisotropy. Their stiffness is the geometric mean of three principal values that run from 0.46 to 3.7 meV Å².", "The remaining notes are on the crystal's structure and ground state.", "Learned potentials relaxed some other structures of this formula and put them higher, and DFT didn't calculate them, so one may still be lower.", "The lowest calculated mixture of competing phases rests on the fitted energy of Cr, with which that metal's compounds are usually off by 0.1 eV for each of its atoms, and seldom by over 0.3. Alloys and other metal-rich compounds of Cr are left out in r²SCAN+U, and one of them might lower the mixture.", "The magnetic order is undecided, since the lowest states are too close to rank with confidence.", "The gap depends on the order: in r²SCAN+U and on the same k-points, another state, with opposed spins and no net moment, has a gap that is 0.11 eV wider."]}, "run_times": {"this_property": ["r²SCAN+U single point, 9 runs (spin-polarised): from 10 s (12 atoms, 60 k-points) to 23 s (24 atoms, 32 k-points) on 4 vCPUs (AMD EPYC), summing to 2.8 min.", "r²SCAN+U single point, 7 runs (24 atoms, spin-polarised): from 9 s to 12 s (both of those: 36 k-points) on 16 vCPUs (AMD EPYC), summing to 72 s.", "UppASD, classical Heisenberg Monte Carlo temperature scan with the model's ground state and spin waves (2 spins and 12 couplings per cell, supercells of some thousands of spins): 18 s on 16 vCPUs (AMD EPYC).", "Together these used 35 vCPU-minutes."]}}